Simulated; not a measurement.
{"formula": "PdAg4Au2", "space_group": "Cmmm", "property": "relaxed structure and formation energy", "method": {"name": "r²SCAN", "program": "dft", "known_error": "On alloys and other crystals with few anions or none in our tests, it missed measured formation enthalpies by 0.05 eV per atom and volumes by 1.5% on average. Its competing phases and elements may have used any of our builds. Put on one zero, their energies agreed within 0.13 meV per atom in nine of ten, but about one magnetic run in fifty ended in another state."}, "notes": ["A learned potential took the relaxation's first steps, and DFT finished it. No distortion of lower symmetry was looked for, except any that an order of spins or orbitals brings, so the crystal may be unstable against one.", "The values with spin–orbit coupling rest on a further run, with no atom moved. All the others leave it out.", "The hull is built from a list of measured and predicted phases of these elements, in the same method. Most of those were relaxed by a learned potential and then loosely by DFT, which in a few left the potential's cell as it was.", "In our tests the cohesive energies of 22 transition metals missed by 0.4 eV per atom on average, and a compound carries its elements' errors in proportion.", "The states at the Fermi level are averaged over about 0.1 eV.", "A label such as Ag1 counts that element's sites, in the structure's order.", "The formation energy is relative to fcc Pd (ferromagnetic in r²SCAN, unlike the real metal; the moments lower that metal by about 10 meV per Pd atom), fcc Ag and fcc Au.", "Our list of phases has no other structure of this formula, so none was compared."], "caution": "Some of these results are doubtful; see the notes after them.", "structure": {"cell": {"a": 2.859, "b": 22.087, "c": 4.005}, "sites": [["Pd", "2a", 0, 0, 0], ["Ag", "4i", 0, 0.1311, 0], ["Ag", "4j", 0, 0.4359, 0.5], ["Au", "4j", 0, 0.3038, 0.5]], "relaxed_in": "r²SCAN", "before_relaxation": {"source": "a calculated one from the Alexandria database", "space_group": "Cmmm", "cell": {"a": 2.93, "b": 21.926, "c": 4.075}, "sites": [["Pd", "2a", 0, 0, 0], ["Ag", "4i", 0, 0.132, 0], ["Ag", "4j", 0, 0.4358, 0.5], ["Au", "4j", 0, 0.3042, 0.5]]}}, "values": {"formation_energy_eV_per_atom": -0.008, "energy_above_hull_meV_per_atom": 89, "cohesive_energy_eV_per_atom": 3.21, "band_gap_eV": 0.0, "states_at_fermi_level_per_eV_per_atom": 0.27, "unenhanced_sommerfeld_coefficient_mJ_per_K2_per_mol_of_atoms": 0.64, "density_g_per_cm3": 12.24, "volume_Å3_per_atom": 18.06, "magnetic_order": "none", "formation_energy_with_spin_orbit_eV_per_atom": -0.004, "band_gap_with_spin_orbit_eV": 0.0, "states_at_fermi_level_with_spin_orbit_per_eV_per_atom": 0.28, "dimensions_of_bonding": 3, "is_polar": false, "nearest_neighbours_Å": {"Au–Au": 2.77, "Ag–Ag": 2.83, "Pd–Ag": 2.84, "Ag–Au": 2.85}, "neighbours": {"Pd": "10 Ag (8 at 2.84 and 2 at 2.89 Å) and 2 Pd at 2.86 Å [cuboctahedron]", "Ag1": "4 Au at 2.85 Å, 6 Ag (2 at 2.86 and 4 at 2.87 Å) and 1 Pd at 2.89 Å", "Ag2": "7 Ag (1 at 2.83, 2 at 2.86 and 4 at 2.87 Å), 4 Pd at 2.84 Å and 1 Au at 2.92 Å [cuboctahedron]", "Au": "4 Au (2 at 2.77 and 2 at 2.86 Å) and 5 Ag (4 at 2.85 and 1 at 2.92 Å)"}, "lowest_mixture_of_other_formulas": [{"formula": "PdAg5Au2", "space_group": "Pbam", "share_of_atoms": 0.571, "formation_energy_eV_per_atom": -0.09, "structure_is_from": "Alexandria"}, {"formula": "PdAg2Au", "space_group": "P4/mmm", "share_of_atoms": 0.214, "formation_energy_eV_per_atom": -0.116, "structure_is_from": "Alexandria"}, {"formula": "PdAg6Au5", "space_group": "Immm", "share_of_atoms": 0.214, "formation_energy_eV_per_atom": -0.095, "structure_is_from": "Alexandria"}], "energy_above_that_mixture_meV_per_atom": 89}, "notes_on_the_results": {"notes": ["In a separate calculation of its elastic constants at 0 K, a strain lowered the structure's energy, so it came out mechanically unstable. These values are for it undistorted.", "No lower state came from starting with parallel or opposed spins."]}, "run_times": {"relaxation_and_ground_state": ["The learned potential PET-MAD, first guess at the structure, which DFT may not use (7 atoms): 10 s on 4 vCPUs (AMD EPYC).", "r²SCAN single point, 6 runs (7 atoms): from 16 s (100 k-points, spin-polarised) to 42 s (384 k-points, spin-polarised, light settings) on 4 vCPUs (Intel Xeon), summing to 3.0 min.", "r²SCAN single point, 4 runs (14 atoms, 192 k-points, spin-polarised, light settings): 12 to 26 s each on 16 vCPUs, summing to 88 s.", "r²SCAN relaxation, 2 runs (7 atoms): 9 s (800 k-points, 4 steps) and 11 s (405 k-points, 5 steps) on 16 vCPUs (AMD EPYC).", "r²SCAN single point with band energies (7 atoms, 450 k-points, bands at 379 k-points): 13 s on 16 vCPUs (Intel Xeon).", "r²SCAN single point with density of states (7 atoms, 200 k-points, 1,600-point k-mesh for the density of states): 13 s on 16 vCPUs (Intel Xeon).", "r²SCAN+SOC single point with density of states (7 atoms, 200 k-points, 1,600-point k-mesh for the density of states): 28 s on 16 vCPUs (Intel Xeon).", "Together these used 56 vCPU-minutes."]}}